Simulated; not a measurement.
{"what": "The passage of one Cs atom through monolayer 1H-TaS₂ with O in place of one S of the upper face.", "series": ["Metals through monolayer 1H-TaS₂ with O in place of one S of the upper face (the metal changes)", "Cs through openings in monolayer 1H-TaS₂ (the opening changes)", "Cs through sheets with O in place of one chalcogen of the upper face (the sheet changes)"], "method": "Plane-wave PAW DFT in our DFT code, with a smooth cutoff about 540 eV, Gaussian smearing of 0.1 eV, a dipole correction and a search for lower electronic states at each minimum and top. Structures, and every value that names no other method, are from rev-vdW-DF2 on a shifted 2×2 k-mesh, at its own lattice constant. The values of r²SCAN+rVV10, RPBE are single points at those structures, and not their own minima or saddles. RPBE has no dispersion. In our tests r²SCAN+rVV10 made cells of this sheet magnetic with no guest, which is probably false and makes that method's values noisy. Each value under energies includes the change that rev-vdW-DF2 gave on a shifted 4×4 k-mesh. The periodic cell is neutral, with one guest, and the sheet free-standing, with no substrate, metal film or field. Energies are static, with no zero-point or thermal terms, and with collinear spin and no spin–orbit coupling.", "search": "The learned potential PET-MAD-S 1.6 proposed the structures: it dropped the atom on up to ten spots of each face (or of one, where they're alike) and put it at 16 random places in the sheet, all within 2.5 Å of the defect's middle, and relaxed 2 ways through, of which 1 had its minima relaxed in DFT. The minima and tops given here were then relaxed in rev-vdW-DF2, with every atom free and the cell fixed, the tops by a climbing elastic band. The atom was also dropped into the widest channel in rev-vdW-DF2 itself. The path is the lowest over all those hops, which may be joined through copies by symmetry. Hops that looked far lower than the highest weren't climbed. No path was tried on which the atom stays behind in place of one of the sheet's, so a lower route may exist.", "lab_check": "The barriers are unchecked, as we found no measured one for a metal's passage through a known opening. Against related measurements, mostly on supported sheets or bulk crystals, r²SCAN+rVV10 missed two of our marks. Taking a top under the free atom's energy plus 0.3 eV as passable, it gave 4 of 5 reported outcomes (3 of them inferred with DFT's help), but not the only one that was blocked, Au at bilayer silica. For K on graphene it gave a binding 46% (0.46 eV) stronger, and a height just over 7% lower, than those on graphite, against marks of 25% and 7%. It met our marks on 6 bond lengths in graphene's holes (1.2% off on average; 4 are EXAFS fits of N-doped carbon powders) and on adatoms' sites and magnetism (5 of 6 right, but not Co's site).", "known_errors": "The search can miss a lower path or minimum. A second one, with other random starts and twice the effort, moved 5 of 58 random cases' barriers by over 0.1 eV: one down by 0.4 eV (53%), and four up by 8 to 14%. Another learned potential led DFT to a barrier over 0.1 eV lower in 2 of 27 (by 4 to 5%), and to such a deeper minimum in 1 of 28 (by 7% of its binding). Cells about twice as large moved 10 barriers by 0.05 eV on average (1.5% of their mean, but 45% of the smallest), and their binding energies by up to 7%, though the cases that depend most on the k-mesh weren't among them. In 4 cases VASP, on the same structures, differed by up to 0.02 eV in the barrier (at most 8%) and up to 0.13 eV in the binding energy (29% of that one).", "definitions": "A minimum counts if the guest has pulled none of the sheet's atoms from its place and lies within 3.3 Å of the defect's axis, or else only where no other was found. A landing is the lowest such one that an atom dropped from that side relaxed into, which can lie within the sheet, or at which the proposed paths stopped at over 2.1 Å from the middle on that side, if the way from there has the same top. A barrier is the path's top over that landing, so it leaves out the energy to get away again afterwards. The binding energy is the free atom's and the empty sheet's, less that of the deepest minimum that counts, which needn't lie on the path. A height is over the sheet's middle plane, as that lies about the atom. The solid metal is bcc Cs.", "empty_sheet": {"cell": "Ta16O1S31", "unstrained_lattice_constant_A": 3.325, "faces_are_alike": false, "widest_straight_channel_radius_to_the_nuclei_A": 1.86, "cell_moment_muB": {"rev-vdW-DF2": 0.0, "r²SCAN+rVV10": 0.16, "RPBE": 0.0}, "work_function_of_the_upper_face_eV": 6.12, "about": "This is the lowest form that was found from starts near the plain cut. One whose atoms have hopped to other sites could be lower.", "largest_move_as_the_opening_relaxed_A": 0.2}, "free_atom_moment_muB": {"rev-vdW-DF2": 1.0, "r²SCAN+rVV10": 1.0, "RPBE": 1.0}, "energies": {"barrier_from_above_eV": {"rev-vdW-DF2": 8.82, "r²SCAN+rVV10": 9.26, "RPBE": 8.66}, "barrier_from_below_eV": {"rev-vdW-DF2": 8.54, "r²SCAN+rVV10": 8.91, "RPBE": 8.47}, "binding_energy_eV": {"rev-vdW-DF2": 3.93, "r²SCAN+rVV10": 4.17, "RPBE": 3.38}, "top_over_the_free_atom_eV": {"rev-vdW-DF2": 4.9, "r²SCAN+rVV10": 5.09, "RPBE": 5.28}, "deepest_minimum_over_the_solid_metal_eV": {"rev-vdW-DF2": -3.21}, "top_over_the_solid_metal_eV": {"rev-vdW-DF2": 5.62}, "deepest_minimum_over_an_adatom_on_the_perfect_sheet_eV": {"rev-vdW-DF2": -0.31, "r²SCAN+rVV10": -0.46, "RPBE": -0.25}, "top_over_an_adatom_on_the_perfect_sheet_eV": {"rev-vdW-DF2": 8.51, "r²SCAN+rVV10": 8.8, "RPBE": 8.4}}, "agreement": {"barrier_from_above": "The 3 functionals span 0.60 eV (7% of rev-vdW-DF2's value), and agree on the sign.", "binding_energy": "The 3 functionals span 0.79 eV (20% of rev-vdW-DF2's value), and agree on the sign.", "top_over_the_free_atom": "The 3 functionals span 0.38 eV (8% of rev-vdW-DF2's value), and agree on the sign."}, "rates": {"about": "log₁₀ of the passages a second of an atom at the upper landing, by Arrhenius's law with an assumed, and not calculated, attempt frequency of 10¹³ per second. It leaves out getting away on the far side, and the atom's leaving by easier ways.", "at_100_C": {"rev-vdW-DF2": -106.1, "r²SCAN+rVV10": -112.1, "RPBE": -104.0, "spread_in_decades": 8.1}, "at_400_C": {"rev-vdW-DF2": -53.0, "r²SCAN+rVV10": -56.3, "RPBE": -51.8, "spread_in_decades": 4.5}}, "landing_from_above": {"height_A": 3.86, "nearest_neighbours_A": {"O": [2.78], "Ta": [4.21, 4.24, 4.25]}, "guest_hirshfeld_moment_muB": 0.0, "guest_bader_charge_e": 0.9, "largest_move_of_a_sheet_atom_A": 0.08, "cell_moment_muB": {"rev-vdW-DF2": 0.0, "r²SCAN+rVV10": 0.19, "RPBE": 0.0}, "work_function_of_the_upper_face_eV": 4.7}, "landing_from_below": {"height_A": -4.3, "nearest_neighbours_A": {"S": [3.31, 3.34, 3.44]}, "guest_hirshfeld_moment_muB": 0.0, "guest_bader_charge_e": 0.89, "largest_move_of_a_sheet_atom_A": 0.04, "cell_moment_muB": {"rev-vdW-DF2": 0.0, "r²SCAN+rVV10": 0.63, "RPBE": 0.0}, "work_function_of_the_upper_face_eV": 6.07}, "top_of_the_path": {"height_A": -0.16, "nearest_neighbours_A": {"O": [2.67], "S": [2.91, 3.02, 3.19, 3.51], "Ta": [3.14, 3.18, 3.52, 3.53, 3.83, 4.12]}, "guest_hirshfeld_moment_muB": 0.0, "guest_bader_charge_e": 0.68, "sheet_bonds_opened": ["S–Ta from 2.51 to 5.19 Å", "O–Ta from 2.06 to 5.90 Å", "S–Ta from 2.51 to 5.84 Å", "S–Ta from 2.50 to 4.84 Å", "S–Ta from 2.46 to 5.33 Å"], "sheet_bonds_made": ["O–Ta from 3.95 to 2.31 Å"], "largest_move_of_a_sheet_atom_A": 2.96, "cell_moment_muB": {"rev-vdW-DF2": 0.0, "r²SCAN+rVV10": 0.63, "RPBE": 0.0}, "work_function_of_the_upper_face_eV": 5.63, "energy_of_bending_the_sheet_alone_eV": 6.32}, "path": {"about": "From above to below, in rev-vdW-DF2, without the finer mesh. Energies count from the landing from above, and the images' include the smearing's entropy.", "steps": [{"minimum_eV": 0.0, "height_A": 3.86, "nearest_neighbours_A": {"O": [2.78], "Ta": [4.21, 4.24, 4.25]}}, {"hop": "climbed", "top_eV": 8.86, "images_height_A": [3.86, 4.11, -0.16, -2.84, -4.45, -4.31, -4.35, -3.41, -3.49], "images_eV": [0.0, 3.24, 8.89, 5.14, 3.77, 0.73, 3.55, 3.36, 3.96], "images_cell_moment_muB": [0, 0, 0, 0, 0, 0, 0, 0, 0], "its_dips_relaxed": [{"minimum_eV": 0.29, "height_A": -4.3, "nearest_neighbours_A": {"S": [3.32, 3.34, 3.44]}}, {"minimum_eV": 3.2, "height_A": -3.0, "nearest_neighbours_A": {"O": [3.57], "S": [3.73, 3.76, 3.85, 3.86, 3.87, 3.97, 4.01], "Ta": [4.03, 4.18, 4.18]}}]}, {"minimum_eV": 3.92, "height_A": -3.49, "nearest_neighbours_A": {"S": [3.46, 3.49, 3.63], "Ta": [4.13]}}, {"hop": "not climbed, as it looked far lower than the highest"}, {"minimum_eV": 0.29, "height_A": -4.3, "nearest_neighbours_A": {"S": [3.31, 3.34, 3.44]}}], "crosses_this_far_from_the_axis_A": 1.0}, "structures": {"about": "Cartesian positions in Å, from rev-vdW-DF2, of the guest and of 24 of the sheet's atoms about its way.", "cell": [[13.302, 0.0, 0.0], [-6.651, 11.52, 0.0], [0.0, 0.0, 17.0]], "empty": ["Ta -1.56 0.92 -0.04", "O 0.02 -0.03 0.97", "S 0.00 0.00 -1.77", "S -1.64 2.83 1.54", "S -1.69 2.88 -1.56", "Ta 1.69 -4.79 0.03", "Ta -0.03 -1.82 -0.04", "S 1.62 -2.82 1.55", "S 1.64 -2.88 -1.55", "Ta 1.55 0.95 -0.03", "S 3.25 0.01 1.54", "S 3.32 0.02 -1.54", "Ta 0.03 3.80 -0.02", "S 1.65 2.83 1.56", "S 1.69 2.87 -1.58", "Ta 3.33 -1.94 -0.01", "Ta 5.00 0.95 0.03", "S -3.26 0.00 1.53", "S -3.33 0.02 -1.54", "Ta -1.70 -4.79 0.02", "S 0.00 -5.74 1.58", "Ta -3.29 -1.94 -0.02", "S -1.62 -2.84 1.56", "S -1.64 -2.90 -1.58"], "landing_from_above": ["Cs 0.03 -0.06 3.73", "Ta -1.57 0.90 -0.10", "O 0.01 0.00 0.95", "S 0.00 0.00 -1.81", "S -1.63 2.80 1.53", "S -1.69 2.89 -1.56", "Ta 1.69 -4.81 0.04", "Ta -0.02 -1.82 -0.10", "S 1.61 -2.80 1.53", "S 1.65 -2.90 -1.56", "Ta 1.57 0.92 -0.10", "S 3.23 0.01 1.54", "S 3.34 0.02 -1.56", "Ta 0.02 3.83 -0.03", "S 1.63 2.80 1.55", "S 1.69 2.89 -1.58", "Ta 3.34 -1.92 -0.02", "Ta 5.00 0.93 0.04", "S -3.24 0.01 1.54", "S -3.35 0.02 -1.56", "Ta -1.69 -4.79 0.04", "S 0.00 -5.73 1.60", "Ta -3.30 -1.92 -0.03", "S -1.61 -2.81 1.55", "S -1.65 -2.91 -1.58"], "landing_from_below": ["Cs -2.02 -1.09 -4.33", "Ta -1.54 0.94 -0.02", "O 0.01 -0.02 0.96", "S 0.01 0.00 -1.78", "S -1.65 2.84 1.55", "S -1.69 2.87 -1.57", "Ta 1.70 -4.79 0.03", "Ta 0.00 -1.82 -0.04", "S 1.62 -2.83 1.54", "S 1.64 -2.89 -1.57", "Ta 1.57 0.95 -0.05", "S 3.26 0.00 1.52", "S 3.33 0.02 -1.55", "Ta 0.01 3.80 -0.03", "S 1.65 2.83 1.55", "S 1.69 2.88 -1.59", "Ta 3.32 -1.94 -0.02", "Ta 5.02 0.97 0.03", "S -3.26 0.01 1.53", "S -3.34 0.03 -1.51", "Ta -1.71 -4.80 0.04", "S 0.01 -5.74 1.57", "Ta -3.31 -1.95 0.01", "S -1.61 -2.83 1.55", "S -1.64 -2.91 -1.55"], "top_of_the_path": ["Cs 0.07 -1.00 0.09", "Ta -1.91 1.40 0.54", "O 0.03 1.59 0.78", "S -0.70 -1.34 -3.69", "S -1.79 3.20 2.12", "S -1.61 2.95 -1.25", "Ta 1.83 -4.72 0.09", "Ta -0.35 -3.21 -2.63", "S 1.77 -2.90 1.71", "S 1.87 -2.97 -1.65", "Ta 2.00 1.46 0.66", "S 3.37 0.00 1.97", "S 3.18 0.10 -1.11", "Ta 0.02 3.87 0.44", "S 1.94 3.34 2.10", "S 1.65 2.86 -1.25", "Ta 3.45 -1.94 0.29", "Ta 5.04 1.08 0.28", "S -3.32 0.04 1.98", "S -3.19 0.15 -1.22", "Ta -1.65 -5.36 -0.84", "S -0.15 -5.52 1.29", "Ta -3.69 -1.72 0.26", "S -1.86 -3.00 -0.77", "S -1.64 -4.87 -3.52"]}, "run_times": ["relaxation with rev-vdW-DF2 in our DFT code (3 atoms): 9 s on 8 vCPUs (AMD EPYC).", "starting structures, relaxed by the learned potential PET-MAD-S 1.6 (48 atoms): 43 s on 4 vCPUs (AMD EPYC).", "rev-vdW-DF2 relaxations in our DFT code, with searches for lower electronic states, 14 runs (48 to 49 atoms): 152 to 623 s each on 16 vCPUs (AMD EPYC, AMD EPYC 9755, Intel Xeon).", "a search for resting places and paths, by the learned potential PET-MAD-S 1.6 (49 atoms): 877 s on 8 vCPUs (AMD EPYC).", "rev-vdW-DF2 climbing elastic band in our DFT code, with a search for lower electronic states at its top (49 atoms): 1,992 s on 16 vCPUs (AMD EPYC 9755).", "single points in our DFT code, with searches for lower electronic states, by rev-vdW-DF2, r²SCAN+rVV10, RPBE, 5 runs (1 to 49 atoms): 121 to 3,344 s each on 16 vCPUs (AMD EPYC, Intel Xeon).", "single points in our DFT code, with searches for lower electronic states, by rev-vdW-DF2 (48 atoms): 210 s on 16 vCPUs (AMD EPYC).", "rev-vdW-DF2 relaxation of the solid metal in our DFT code (1 atoms): 97 s on 8 vCPUs (Intel Xeon)."]}